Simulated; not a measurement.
{"formula": "Au3Ga2", "space_group": "Pnma", "property": "Mössbauer parameters", "of": {"nucleus": "197Au"}, "method": {"name": "r²SCAN", "program": "dft", "known_error": "Those of linear gold(I) were 11 to 38% too small, and those of square-planar gold(III) up to 1.9 mm/s off, most of all where the measured one is near zero."}, "notes": ["Spin–orbit coupling is left out, which can move the gradients at and beside Au. In our tests it moved some heavy elements' by next to nothing, and Bi's in Bi₂Se₃ by over half."], "caution": "Some of these results are doubtful; see the notes after them.", "values": {"sites": {"Au1": {"isomer_shift_mm_per_s": null, "quadrupole_splitting_mm_per_s": 0.51, "Vzz_1e21_V_per_m2": 4.63, "asymmetry": 0.53, "Vzz_axis": "along a (towards a neighbouring Ga)"}, "Au2": {"isomer_shift_mm_per_s": null, "quadrupole_splitting_mm_per_s": 1.15, "Vzz_1e21_V_per_m2": 10.8, "asymmetry": 0.13, "Vzz_axis": "along b"}, "Au3": {"isomer_shift_mm_per_s": null, "quadrupole_splitting_mm_per_s": 0.99, "Vzz_1e21_V_per_m2": 9.22, "asymmetry": 0.25, "Vzz_axis": "along b"}}}, "structure": {"cell": {"a": 12.16, "b": 3.686, "c": 8.049}, "sites": [["Au", "4c", 0.0194, 0.25, 0.1246], ["Au", "4c", 0.1571, 0.25, 0.4413], ["Au", "4c", 0.1697, 0.25, 0.8194], ["Ga", "4c", 0.236, 0.25, 0.129], ["Ga", "4c", 0.4875, 0.25, 0.8536]], "relaxed_in": "r²SCAN", "starting_structure": "a calculated one from the Alexandria database"}, "ground_state": {"method": "r²SCAN", "program": "dft", "energy_above_hull_meV_per_atom": 0, "magnetic_order": "none"}, "notes_on_the_results": {"notes": ["The parameters are for atoms at rest. Velocities are for the γ ray of 77.3 keV. The splitting has the sign of eQVzz, for the ground level's tabulated quadrupole moment Q of +547 mb (Stone, IAEA, INDC(NDS)-0833, 2021). A site's number counts its element's sites in the structure's order.", "At Au1 the isomer shift comes out as +1.98 mm/s.", "At Au1, a coarser mesh of k-points changes the quadrupole splitting by 0.04 mm/s.", "At Au2 the isomer shift comes out as +2.39 mm/s.", "At Au3 the isomer shift comes out as +1.46 mm/s.", "By Löwdin's projections in the DFT code, Au1's d orbitals hold 9.66 electrons, and dxy + dx²−y² − (dxz + dyz)/2 − dz² is −0.01, with z along the axis of Vzz; Au2's d orbitals hold 9.57 electrons, and dxy + dx²−y² − (dxz + dyz)/2 − dz² is −0.01, with z along the axis of Vzz; Au3's d orbitals hold 9.63 electrons, and dxy + dx²−y² − (dxz + dyz)/2 − dz² is −0.04, with z along the axis of Vzz. These counts move charge from anions to cations, so they compare only between sites with like neighbours, and to about 0.03 electron. A positive imbalance makes Vzz more positive, but uneven p orbitals, which aren't counted, often outweigh it.", "The isomer shift is against a source in Pt, from the density at the nucleus by a straight line that is fitted to the measured shifts of 12 sites. It misses those by nearly a fifth of their range, so the shift isn't given as a value."]}, "run_times": {"this_property": ["r²SCAN single point with electric field gradients (20 atoms, 520 k-points): 53 s on 16 vCPUs (Intel Xeon).", "r²SCAN single point with electric field gradients on a coarser k-mesh as a check (20 atoms, 240 k-points): 96 s on 4 vCPUs (Intel Xeon).", "r²SCAN single point (20 atoms, 240 k-points): 49 s on 16 vCPUs (Intel Xeon).", "Together these used 34 vCPU-minutes."]}}